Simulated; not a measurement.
{"formula": "Nb2VO6", "space_group": "P4_2/mnm", "property": "Bader charges", "method": {"name": "r²SCAN+U (U = 1 eV on V), with Bader's analysis of the density", "program": "our DFT code", "known_error": "In our tests on over 100 crystals, our DFT code's and VASP's mean charges of an element differed by 0.01 e in the median, and by about 0.3 e at most, in perchlorates, where our DFT code's match a calculation with all the electrons."}, "notes": ["A Bader charge is not an oxidation state: in a salt it's usually smaller, and in an alloy it also counts how the atoms share the space.", "Our own script averages the atoms' charges, and gives any maximum of the density on a bond between two like atoms of a non-metal or metalloid to those atoms.", "The remaining notes are on the crystal's structure and ground state.", "In our tests on oxides, the gap in r²SCAN with a U missed measured ones by 0.5 eV on average, and was about as often too wide as too narrow.", "r²SCAN+U can choose the wrong magnetic order, or give one to a crystal that really has none."], "values": {"mean_charges_e": {"Nb": 2.86, "V": 1.71, "O": -1.24}, "mean_basin_volumes_Å3": {"Nb": 9.1, "V": 9.3, "O": 12.8}}, "structure": {"cell": {"a": 4.778, "c": 9.104}, "sites": [["Nb", "4e", 0, 0, 0.3302], ["V", "2a", 0, 0, 0], ["O", "4f", 0.3111, 0.3111, 0], ["O", "8j", 0.2966, 0.2966, 0.3259]], "relaxed_in": "r²SCAN+U (U = 1 eV on V)", "starting_structure": "a guess, made by putting other elements into another crystal's structure, and relaxing or resizing it with learned potentials"}, "ground_state": {"method": "r²SCAN+U", "program": "our DFT code", "energy_above_hull_meV_per_atom": 0, "magnetic_order": "antiferromagnetic"}, "run_times": {"this_property": ["Our DFT code, r²SCAN+U single point with Bader charges (36 atoms, 216 k-points, spin-polarised): 2.2 min on 16 vCPUs (Intel Xeon)."]}}